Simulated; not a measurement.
{"formula": "CuAsS2", "space_group": "Pna2_1", "property": "spin–orbit splittings at the band edges", "method": {"name": "r²SCAN with spin–orbit coupling", "program": "dft", "known_error": "In our tests on 11 semiconductors with no atom heavier than tellurium, r²SCAN's split-off energies were typically 5% under the measured ones (in Carrier and Wei, arXiv:cond-mat/0403409), while its gaps are usually too narrow, and its spin splittings have had only one test against measurement (Sakano et al., arXiv:1205.3005)."}, "notes": ["The bands, and so the gap, were made self-consistent with spin–orbit coupling, with no atom moved.", "The remaining notes are on the crystal's structure and ground state.", "r²SCAN puts Cu's and Ag's filled d levels too high, so such a compound's gap is typically 0.6 to 1.1 eV too narrow, and can close."], "caution": "Some of these results are doubtful; see the notes after them.", "values": {"r²SCAN_gap_without_the_coupling_eV": 0.48, "r²SCAN_gap_with_the_coupling_eV": 0.47, "valence_top_at": "Γ", "conduction_bottom_at": "Γ", "valence_spin_splitting_meV": 6, "valence_spin_splitting_coefficient_α_eV_Å": 0.09, "conduction_spin_splitting_meV": 0, "conduction_spin_splitting_coefficient_α_eV_Å": 0.07}, "structure": {"cell": {"a": 7.099, "b": 7.97, "c": 5.985}, "sites": [["Cu", "4a", 0.0396, 0.1261, 0], ["As", "4a", 0.1502, 0.6246, 0.0094], ["S", "4a", 0.0237, 0.1437, 0.3764], ["S", "4a", 0.1707, 0.6883, 0.3633]], "relaxed_in": "r²SCAN", "starting_structure": "a calculated one from the Alexandria database"}, "ground_state": {"method": "r²SCAN", "program": "dft", "energy_above_hull_meV_per_atom": 101, "magnetic_order": "none"}, "notes_on_the_results": {"notes": ["r²SCAN's gap with the coupling, 0.47 eV, is well under HSE06's with spin–orbit coupling, 1.11, which can make the spin splittings many times too large.", "Without the coupling, neither edge is a threefold level that lies clear of the other bands, so no split-off energy is given.", "Spins at the valence edge: the band's two branches lie 6.4 meV apart. The edge lies 0.037 Å⁻¹ from Γ, where time reversal makes them meet, and under 1 meV higher than the band there. Near Γ they part by 2αk, with a linear coefficient α of 0.09 eV Å along [1 0 0], under 0.05 along [0 1 0], and next to nothing at right angles to both. The spins mix Rashba's pattern with Dresselhaus's. Their component along any one axis makes up at most 89% of their squared length, with each direction of k weighted by its splitting squared. Rashba's pattern makes up 81% of the spins' squared length, with the same weights.", "Spins at the conduction edge: the band's two branches lie within 1 meV of each other. Near Γ they part by 2αk, with a linear coefficient α of 0.07 eV Å along [0 1 0] and next to nothing across it. The spins keep mostly to one axis, along [1 0 0]. Their component along it makes up 100% of their squared length, with each direction of k weighted by its splitting squared. Rashba's pattern makes up 51% of the spins' squared length, with the same weights.", "The remaining notes are on the crystal's structure and ground state.", "Another structure of this formula, one built by analogy with a form of CuSbS₂, in space group Pnma, lies 45 meV per atom below the crystal."]}, "run_times": {"this_property": ["r²SCAN+SOC single point with band energies (16 atoms, 48 k-points, with a search for the band edges over many further k-points): 2.1 min on 16 vCPUs (Intel Xeon)."]}}